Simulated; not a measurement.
{"formula": "Y4SnBiN", "space_group": "Cmcm", "property": "Bader charges", "method": {"name": "r²SCAN+rVV10, with Bader's analysis of the density", "program": "our DFT code", "known_error": "In our tests on over 100 crystals, our DFT code's and VASP's mean charges of an element differed by 0.01 e in the median, and by about 0.3 e at most, in perchlorates, where our DFT code's match a calculation with all the electrons."}, "notes": ["A Bader charge is not an oxidation state: in a salt it's usually smaller, and in an alloy it also counts how the atoms share the space.", "Our own script averages the atoms' charges, and gives any maximum of the density on a bond between two like atoms of a non-metal or metalloid to those atoms.", "Electrons between the atoms, as in an electride, count as an atom's unless the density has a maximum there.", "The values leave out spin–orbit coupling."], "caution": "The crystal's structure or ground state is in some doubt; see the notes after the results.", "values": {"mean_charges_e": {"Y": 1.57, "Sn": -2.27, "Bi": -1.98, "N": -2.01}, "mean_basin_volumes_Å3": {"Y": 17.3, "Sn": 45.5, "Bi": 45.0, "N": 15.5}}, "structure": {"cell": {"a": 6.58, "b": 16.181, "c": 6.585}, "sites": [["Y", "4c", 0, 0.0852, 0.25], ["Y", "4c", 0, 0.4106, 0.25], ["Y", "8d", 0.25, 0.25, 0], ["Sn", "4c", 0, 0.8915, 0.25], ["Bi", "4c", 0, 0.6061, 0.25], ["N", "4c", 0, 0.2511, 0.25]], "relaxed_in": "r²SCAN+rVV10", "starting_structure": "a calculated one from the Alexandria database"}, "ground_state": {"method": "r²SCAN+rVV10", "program": "our DFT code", "energy_above_hull_meV_per_atom": 80, "magnetic_order": "ferromagnetic"}, "notes_on_the_results": {"notes": ["The remaining notes are on the crystal's structure and ground state.", "DFT often gives a metal weak moments that the real one lacks, so this one's may not be real."]}, "run_times": {"this_property": ["Our DFT code, r²SCAN+rVV10 single point with Bader charges (14 atoms, 270 k-points, spin-polarised): 34 s on 16 vCPUs (AMD EPYC)."]}}